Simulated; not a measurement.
{"formula": "Rb3La2SmS6", "space_group": "C2/m", "property": "refractive index and optical absorption", "method": {"name": "r²SCAN+rVV10 by independent particles, moved to HSE06's gap, without excitons, local fields, phonons or spin–orbit coupling", "program": "our DFT code", "known_error": "We have no test with 4f electrons held in the core, and in our tests on 54 other crystals with direct gaps over 1.2 eV, it missed the refractive index measured below the gap by 3% on average."}, "notes": ["The 4f electrons of Sm are held in the core, so every transition from or to them is missing, and the real crystal can absorb light below these onsets. r²SCAN+rVV10 misplaces the f levels of La, so the transitions from or to them are unreliable.", "The onsets share the error of HSE06's gap. In our tests on six semiconductors with 4f electrons in the core, HSE06's gap was narrower than the measured one, mostly an edge of absorption, by 0.35 eV on average and by up to 0.6.", "Coordinates of k are in the reciprocal axes of the conventional cell.", "The remaining notes are on the crystal's structure and ground state.", "Sm is calculated as trivalent, with its 4f electrons held in the core, so their moment and levels are left out. Its PAW file is pslibrary's, regenerated with an added f projector that was set by agreement with VASP.", "Sm's empty 4f level may really lie below the conduction band, and narrow the gap.", "The gap in r²SCAN+rVV10 is usually too narrow, unless a real 4f level lies inside it."], "values": {"refractive_index_at_long_wavelengths": 2.13, "electronic_permittivity": 4.55, "refractive_index_at_589_nm": 2.23, "refractive_index_at_589_nm_by_polarisation": {"perpendicular to the ab plane": 2.15, "along b": 2.28, "along a": 2.28}, "birefringence_at_long_wavelengths": 0.102, "birefringence_at_589_nm": 0.127, "abbe_number": 15, "onset_of_direct_absorption_at_1_per_μm_eV": 3.67, "onset_above_band_gap_eV": 0.3, "onset_of_direct_absorption_at_10_per_μm_eV": 3.79, "direct_absorption_at_589_nm_per_μm": 0, "efficiency_of_an_ideal_solar_cell_0.5_μm_thick_by_direct_absorption_percent": 0.6}, "structure": {"cell": {"a": 7.345, "b": 12.722, "c": 7.993, "beta": 107.84}, "sites": [["Rb", "2a", 0, 0, 0], ["Rb", "4g", 0, 0.3327, 0], ["La", "4h", 0, 0.1666, 0.5], ["Sm", "2d", 0, 0.5, 0.5], ["S", "4i", 0.2408, 0, 0.6999], ["S", "8j", 0.2295, 0.337, 0.6997]], "relaxed_in": "r²SCAN+rVV10", "starting_structure": "a calculated one from the Alexandria database"}, "ground_state": {"method": "r²SCAN+rVV10", "program": "our DFT code", "energy_above_hull_meV_per_atom": 2, "magnetic_order_without_4f_moments": "none"}, "notes_on_the_results": {"notes": ["Every transition is moved up by 0.59 eV, which makes the least direct gap 3.57 eV, as in HSE06. The band gap in HSE06 is 3.37 eV, and without phonons nothing is absorbed between the two.", "The transition across r²SCAN+rVV10's least direct gap, at a point near k = (0.51, 0.35, −0.49), is forbidden or nearly so: its Kane energy 2|p|²/m is under 0.01 eV. The first transition at that point whose mean Kane energy is 1 eV or more lies 0.16 eV higher.", "The polarisations' onsets lie close together: their spread, from where one reaches 1 per μm to where all do, is 0.04 eV.", "Up to 11 eV, the mean ε₂, smoothed by 0.1 eV, has peaks of 5.0 at 4.5 eV, 5.3 at 5.2 eV and 6.9 at 7.4 eV."]}, "run_times": {"this_property": ["Our DFT code, HSE06 single point with band energies (12 atoms, 3×3×3 k-mesh, bands at 7 k-points): 2.4 min on 16 vCPUs (Intel Xeon).", "Our DFT code, r²SCAN+rVV10 single point with independent-particle optics (12 atoms, 48 k-points, 140 bands, k·p interpolation between the k-points): 2.2 min on 4 vCPUs (Intel Xeon).", "Our DFT code, r²SCAN+rVV10 single point with independent-particle optics (12 atoms, 48 k-points, 1 k-point for the optics, 56 empty bands): 49 s on 4 vCPUs (Intel Xeon).", "Together these used 51 vCPU-minutes."]}}